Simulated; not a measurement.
{"formula": "Ag2CdSiTe4", "space_group": "I-42m", "property": "large polarons", "method": {"name": "r²SCAN+rVV10, by Fröhlich's model and Feynman's solution of it, from the band masses, the Born charges and the vibrations at Γ, with the response to a field in r²SCAN", "program": "dft", "known_error": "In our tests on six simple semiconductors and halides, the electrons' coupling lay within 20% of the value that follows from measurements in five (listed by Devreese, arXiv:cond-mat/0004497) and was half of it in CuCl (whose measured phonon we took from memory), and holes, edges of d or f bands and compounds of Pb, Bi or Po weren't tested."}, "notes": ["Spin–orbit coupling is left out. Where the edge is made of the p, d or f levels of Te, it can change a mass severalfold, and the other values change with the mass.", "Masses are in electron masses, at the polar phonons' energy from each band edge, and α is the Fröhlich coupling. The model leaves out short-range forces, which can trap a carrier whatever its α.", "Here k is in the reciprocal vectors of the cell that is given.", "The remaining notes are on the crystal's structure and ground state.", "r²SCAN+rVV10 puts Cu's and Ag's filled d levels too high, so such a compound's gap is typically 0.6 to 1.1 eV too narrow, and can close.", "With spin–orbit coupling a gap in r²SCAN+rVV10 is usually too narrow, so it needn't be nearer the real one than the gap without."], "caution": "Some of these results are doubtful; see the notes after them.", "values": {"electron_frohlich_coupling": 0.181, "electron_polaron_binding_meV": 3.4, "electron_polaron_mass_m_e": 0.095, "hole_frohlich_coupling": 0.386, "hole_polaron_binding_meV": 7.3, "hole_polaron_mass_m_e": 0.48, "mean_longitudinal_polar_phonon_meV": 19}, "structure": {"cell": {"a": 6.269, "c": 12.613}, "sites": [["Ag", "4d", 0, 0.5, 0.25], ["Cd", "2a", 0, 0, 0], ["Si", "2b", 0, 0, 0.5], ["Te", "8i", 0.2276, 0.2276, 0.3785]], "relaxed_in": "r²SCAN+rVV10", "starting_structure": "a calculated one, made by putting other elements into a structure from the Materials Project or the Crystallography Open Database and relaxing it with the learned potential PET-OMat"}, "ground_state": {"method": "r²SCAN+rVV10", "program": "dft", "energy_above_hull_meV_per_atom": 13, "magnetic_order": "none"}, "notes_on_the_results": {"notes": ["ε∞ is 9.36 and ε₀ is 11.7, and 1/ε∞ − 1/ε₀, as a mean over directions, is 0.0214. The longitudinal polar modes that screen most lie between 15 and 41 meV.", "Electrons, at Γ: the conductivity mass is 0.092, and α uses ⟨√m⟩² = 0.092. Summed over the polar modes, α is 0.18, and with a mean phonon of 19 meV the length √(ħ/2mω) is 46.9 Å. The polaron is bound by 3.4 meV, and its mass is 0.095.", "Holes, at Γ: the conductivity mass is 0.45, and α uses ⟨√m⟩² = 0.41, over 2 bands. Summed over the polar modes, α is 0.39, and with a mean phonon of 19 meV the length √(ħ/2mω) is 22.3 Å. The polaron is bound by 7.3 meV, and its mass is 0.48. With the band's anisotropy, the coupling is taken to add to the polaron's mass as α = 0.43 would in a round band. By direction and band, the masses run from about 0.083 to 2.9 or more, so one mass stands for them only roughly. Another valley at the zone-boundary point k = (0.5, 0.5, 0), 0.12 eV further from the gap, is left out.", "With so narrow a calculated gap, ε∞ and a light band's mass can be far off, and the polarons' values with them."]}, "run_times": {"this_property": ["r²SCAN+rVV10 finite-difference Γ-point phonons with their ground state (8 atoms, 147 k-points): 67 s on 16 vCPUs (AMD EPYC).", "r²SCAN DFPT permittivity and Born charges with their ground state (8 atoms, 147 k-points, 147-point k-mesh for the density and further k-points of its own for the field's response): 47 s on 16 vCPUs (AMD EPYC).", "r²SCAN+rVV10 single point with band energies, 4 runs (8 atoms, 5×5×5 k-mesh): from 12 s (bands at 4 k-points) to 24 s (bands at 49 k-points) on 4 vCPUs (AMD EPYC), summing to 62 s.", "Together these used 35 vCPU-minutes."]}}